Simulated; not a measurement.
{"material": "amorphous Al₇₃La₁₆Ti₁₁ oxide", "nominal_atomic_percent": {"Al": 28.57, "La": 6.26, "O": 60.86, "Ti": 4.31}, "how_its_cells_were_made": "The learned potential PET-MAD-S 1.6 cooled 6 melts of about 98 atoms (starting temperature 3000 to 3300 K) at 65 to 73 K/ps, with its pressure corrected to DFT's, to 45% of their starting temperature, and then to 300 K in a few ps. VASP, in r²SCAN+rVV10 without spin, then relaxed each glass's atoms and volume at 0 K. Springs kept the hot anions from pairing. So fast a quench leaves more disorder than a real glass has, and the composition may really crystallise or unmix.", "cell": "Number 5 of 6. One cell's values scatter about the glass's.", "atoms_in_the_cell": {"Al": 28, "La": 6, "O": 59, "Ti": 4}, "structure": {"method": "A learned potential's quench, last relaxed in r²SCAN+rVV10 by our DFT code.", "cubic_cell_side_angstrom": 10.361, "positions_angstrom": {"Al": [[0.82, 3.76, 1.74], [1.96, 0.24, 6.99], [4.06, 4.47, 8.81], [3.72, 7.77, 4.26], [7.3, 0.1, 1.1], [0.59, 8.22, 8.15], [5.91, 4.17, 6.15], [9.77, 0.75, 0.33], [10.15, 3.24, 9.29], [2.41, 9.77, 10.22], [9.14, 2.07, 3.31], [8.94, 4.99, 3.4], [8.86, 9.76, 4.0], [5.68, 9.93, 8.86], [1.12, 5.13, 8.18], [8.76, 7.63, 2.26], [8.98, 5.46, 0.22], [3.33, 5.05, 5.63], [2.32, 2.15, 9.64], [5.15, 9.34, 6.0], [7.58, 3.4, 1.22], [7.99, 8.76, 6.72], [6.96, 6.81, 4.9], [6.19, 9.66, 3.57], [8.09, 8.21, 9.65], [7.44, 1.57, 5.57], [6.22, 6.21, 0.08], [9.37, 0.5, 7.7]], "La": [[3.76, 7.47, 8.2], [0.66, 3.12, 5.7], [4.38, 4.55, 2.64], [1.86, 0.18, 2.86], [1.38, 6.82, 1.11], [0.65, 7.2, 5.13]], "O": [[9.18, 7.29, 0.59], [0.1, 6.64, 7.66], [0.82, 10.16, 0.72], [7.94, 6.88, 6.39], [6.66, 8.63, 5.27], [6.15, 0.79, 10.06], [8.66, 3.68, 10.21], [6.56, 7.96, 0.39], [3.17, 6.12, 4.21], [9.58, 1.5, 9.09], [7.99, 6.31, 9.13], [0.36, 0.9, 6.71], [5.29, 5.67, 9.11], [4.91, 0.02, 4.62], [2.26, 0.55, 8.73], [2.32, 8.74, 4.14], [10.01, 0.48, 3.38], [5.86, 2.98, 1.35], [3.49, 3.58, 4.71], [4.03, 1.88, 2.89], [1.82, 5.24, 6.44], [4.38, 4.51, 7.0], [4.76, 10.17, 7.42], [10.36, 7.86, 2.91], [0.79, 2.54, 0.42], [5.13, 8.14, 3.21], [1.53, 3.24, 8.44], [9.38, 9.04, 8.13], [8.43, 1.51, 1.48], [7.82, 9.1, 2.64], [2.3, 4.68, 1.75], [1.75, 8.82, 6.96], [3.95, 2.97, 9.76], [7.25, 5.24, 1.08], [9.93, 5.11, 1.9], [7.97, 6.53, 3.46], [3.09, 1.0, 0.65], [4.35, 9.12, 9.82], [4.6, 6.52, 1.12], [7.81, 0.4, 6.86], [8.88, 2.4, 5.11], [8.51, 9.78, 0.07], [7.28, 4.31, 7.16], [5.87, 5.41, 4.89], [2.98, 8.76, 1.43], [9.84, 4.15, 7.66], [0.44, 2.84, 3.17], [8.09, 3.52, 2.94], [9.26, 8.89, 5.43], [1.72, 8.21, 9.5], [9.89, 5.12, 4.83], [2.7, 5.61, 8.95], [5.88, 2.48, 5.55], [5.69, 10.3, 1.91], [0.28, 5.15, 9.85], [6.88, 8.72, 8.27], [7.43, 0.55, 4.13], [4.3, 7.81, 5.94], [2.7, 1.16, 5.6]], "Ti": [[4.17, 1.82, 4.72], [8.54, 5.51, 7.53], [4.83, 1.56, 0.91], [4.78, 8.31, 1.28]]}}, "density": {"method": "The volume that VASP's r²SCAN+rVV10 gave after the learned potential's quench.", "known_error": "It was 4% from the measured density (root mean square) in 45 oxide glasses and dense films.", "g_per_cm3": 4.07}, "thermal_conductivity": {"method": "Calculated by the harmonic theory of Allen and Feldman, in r²SCAN+rVV10 without spin, by our plane-wave PAW DFT code. That relaxed the cell's atoms again at its volume, to 0.003 eV/Å, and found its force constants by perturbation theory, at 500 eV and Γ. They were interpolated to 4×4×4 wavevectors, with the long-ranged forces of the Born charges. A mode's diffusivity sums its couplings to the others by the heat flux, and we gave that sum's delta function a Gaussian's standard deviation of 1.4 meV, which is four spacings of the lower half of the modes. The modes have Bose–Einstein statistics, and the structure is frozen at every temperature. Anharmonicity, the long free paths of sound waves, any electrons' heat and a film's interfaces are left out.", "known_error": "It usually reads low, and it failed its check on films. For about 55 bulk oxide glasses at room temperature, it gave a median 0.8 of the measured value, and 0.65 to 1.1 for eight in ten. About a quarter of those were measured as diffusivities, which we multiplied by our own heat capacities. For 19 oxide and nitride films the median was 0.8 too, but that range was 0.5 to 1.6, and it predicted the changes between one laboratory's films no better than assuming none. In–Zn and In–Ga–Zn oxides read 0.45 to 0.75, and no oxide of Hf or Zr could be checked. Other temperatures are nearly unchecked, and the cold values can be much lower still, as Si₃N₄'s was at 100 K.", "at_300_k_w_per_m_k": 1.11, "along_x_y_and_z_at_300_k_w_per_m_k": [1.04, 1.24, 1.06], "by_temperature_w_per_m_k": {"100 K": 0.433, "150 K": 0.678, "200 K": 0.868, "250 K": 1.01, "300 K": 1.11, "400 K": 1.25, "500 K": 1.32, "600 K": 1.37}}, "dielectric_response": {"method": "Perturbation theory in r²SCAN+rVV10 by our DFT code, on a shifted 2×2×2 mesh, with the ions' part from the harmonic modes at Γ. One soft mode can dominate that part in a cell.", "known_error": "These weren't themselves checked against measurements. In 356 oxide cells both constants were a median 2% above those of a method in VASP, whose static constant erred by about 25% against measured oxides. That one was 1.6 to 1.8 times too high for five of nine films with much La or Zr, and only 0.4 to 0.6 of the four highest measured constants, those of Nb₂O₅, SrTa₂O₆, LaLuO₃ and a bismuth borate.", "electronic_dielectric_constant": 3.42, "static_dielectric_constant": 14.1, "mean_born_charges_e": {"Al": 2.89, "La": 4.0, "O": -2.07, "Ti": 4.36}}, "run_times": ["r²SCAN+rVV10 relaxation, perturbation theory with a field and Allen–Feldman sums in our DFT code (97 atoms): 366 s on 16 vCPUs (AMD EPYC)."]}